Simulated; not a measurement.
{"formula": "RuS2", "space_group": "Pa-3", "property": "lattice thermal conductivity", "of": {"temperature_K": 600}, "method": {"name": "the phonons' Boltzmann equation with three-phonon, four-phonon and isotope scattering, and wave-like tunnelling between branches, on forces from r²SCAN", "program": "Our DFT code, phono3py 4.13 and FourPhonon 1.3, with our own scripts for the force constants", "known_error": "In our test of r²SCAN near 300 K on 44 crystals that are bonded in three dimensions, it lay typically 13% above single crystals' measured values and 50% above polycrystals', and one in ten was off by a factor of 2."}, "notes": ["The conductivity is a mean over directions, for the perfect lattice as it is at 0 K, whether or not that survives to this temperature.", "The force constants were fitted to the forces in 62 randomly displaced supercells, with Born charges found by perturbation theory in our DFT code with r²SCAN.", "The strongest bonds set the cubic forces' share, which says little of a loosely held atom.", "The carriers' medians are weighted by the heat that each mode carries, and that of the free path needn't be the product of the other two. These medians follow whichever modes still carry the heat, so more scattering can raise them.", "Branches are counted from the lowest at each wavevector.", "The phonons' mesh has 729 wavevectors, and a listed mode's share of the heat is that of all its equivalent wavevectors together. The modes nearest Γ also stand for the longer waves that the mesh misses, so their shares, and those of the lowest frequencies, depend on the mesh.", "Tunnelling between branches is in the conductivity, and is left out of the shares of the heat and of the medians.", "The grains' walls are taken to scatter every phonon.", "Wavevectors q are in the reciprocal axes of the conventional cell."], "structure": {"cell": {"a": 5.632}, "sites": [["Ru", "4a", 0, 0, 0], ["S", "8c", 0.3879, 0.3879, 0.3879]], "relaxed_in": "r²SCAN", "starting_structure": "a measured one from the Crystallography Open Database"}, "values": {"conductivity_W_per_m_K": 14, "isotopically_pure_conductivity_W_per_m_K": 14, "conductivity_in_100_nm_grains_W_per_m_K": 9.7, "frequency_below_which_heat_is_carried_in_100_nm_grains_cm-1": {"50%": 126, "90%": 300}, "percent_of_heat_by_the_lowest_three_branches_in_100_nm_grains": 68, "lattice_thermal_diffusivity_mm2_per_s": 5.2, "isochoric_heat_capacity_MJ_per_m3_K": 2.65, "heat_carriers": {"median_free_path_nm": 43, "median_speed_km_per_s": 4.1, "median_lifetime_ps": 9.7, "percent_of_heat_capacity_that_carries_half_the_heat": 2.0}, "frequency_below_which_heat_is_carried_cm-1": {"50%": 115, "90%": 290}, "percent_of_heat_by_frequency_cm-1": {"0 to 50": 7, "50 to 100": 33, "100 to 150": 33, "150 to 200": 11, "200 to 250": 3, "250 to 300": 7, "300 to 350": 5, "over 350": 3}, "percent_of_heat_by_branch": {"1": 30, "2": 24, "3": 22, "4": 4, "5": 2, "6": 1, "7 to 36": 17}, "modes_that_carry_the_most_heat": [{"branch": 3, "at": "q = (1/9, 1/9, 0)", "equivalent_wavevectors": 12, "frequency_cm-1": 69, "speed_km_per_s": 7.1, "lifetime_ps": 17, "percent_of_heat": 3.8}, {"branch": 3, "at": "q = (1/9, 0, 0)", "equivalent_wavevectors": 6, "frequency_cm-1": 54, "speed_km_per_s": 8.1, "lifetime_ps": 21, "percent_of_heat": 3.5}, {"branch": 3, "at": "q = (2/9, 1/9, 1/9)", "equivalent_wavevectors": 24, "frequency_cm-1": 116, "speed_km_per_s": 6.4, "lifetime_ps": 11, "percent_of_heat": 2.9}, {"branch": 1, "at": "q = (1/9, 0, 0)", "equivalent_wavevectors": 6, "frequency_cm-1": 27, "speed_km_per_s": 4.1, "lifetime_ps": 51, "percent_of_heat": 2.3}, {"branch": 1, "at": "q = (1/9, 1/9, 0)", "equivalent_wavevectors": 12, "frequency_cm-1": 39, "speed_km_per_s": 4.2, "lifetime_ps": 29, "percent_of_heat": 2.3}, {"branch": 3, "at": "q = (1/9, 1/9, 1/9)", "equivalent_wavevectors": 8, "frequency_cm-1": 81, "speed_km_per_s": 6.8, "lifetime_ps": 19, "percent_of_heat": 2.2}, {"branch": 2, "at": "q = (1/9, 1/9, 0)", "equivalent_wavevectors": 12, "frequency_cm-1": 51, "speed_km_per_s": 5.4, "lifetime_ps": 17, "percent_of_heat": 2.1}, {"branch": 2, "at": "q = (1/9, 0, 0)", "equivalent_wavevectors": 6, "frequency_cm-1": 27, "speed_km_per_s": 4.1, "lifetime_ps": 47, "percent_of_heat": 2.1}], "heat_capacity_weighted_anharmonic_linewidth_percent_of_frequency": 0.8, "cubic_forces_at_classical_thermal_displacements_percent_of_harmonic": 13, "four_phonon_percent_of_heat_carrying_phonons_scattering": 5, "tunnelling_percent_of_conductivity": 2}, "ground_state": {"method": "r²SCAN", "program": "our DFT code", "energy_above_hull_meV_per_atom": 0, "magnetic_order": "none"}, "notes_on_the_results": {"notes": ["The conductivity would be 7% higher without four-phonon scattering, and unchanged in the relaxation-time approximation.", "Our own correction for the longest sound waves, which phono3py's mesh samples poorly, gives 8% of the conductivity.", "Tunnelling isn't calculated again for the mean values without four-phonon scattering, with one isotope of each element and in grains, but is held at 0.30 W/(m K).", "By the fitted force constants, the lowest optical mode at Γ is 176 cm⁻¹, with 87% of its kinetic energy on Ru and 13% on S; and the lowest mode of the waves that double the cell, at X, is 117 cm⁻¹, moving the atoms mostly across the wavevector, with 65% of its kinetic energy on Ru and 35% on S.", "A separate calculation of its harmonic spectrum, by frozen waves, found no imaginary mode at its own wavevectors.", "The remaining notes are on the crystal's structure and ground state.", "An estimate puts this formula's other structure higher. It rests on a stored DFT result in ABINIT's r²SCAN, shifted by a fit to the scale of our DFT code's r²SCAN. Only the shift depends on a structure that a learned potential relaxed.", "At its size, the gap in r²SCAN is typically 20 to 40% too narrow, by our tests, and can be under half the real one."]}, "run_times": {"this_property": ["Drawing of randomly displaced supercells: 1 s on 4 vCPUs (Intel Xeon).", "Our DFT code, r²SCAN single point, 48 runs: from 7 s (60 atoms, 6 k-points) to 21 s (60 atoms, 2×2×2 k-mesh) on 16 vCPUs (AMD EPYC), summing to 9.9 min.", "Our DFT code, r²SCAN single point, 18 runs: from 13 s (36 atoms, 2×2×2 k-mesh) to 27 s (36 atoms, 9 k-points) on 4 vCPUs (AMD EPYC), summing to 5.9 min.", "Our DFT code, r²SCAN DFPT permittivity and Born charges with their ground state (12 atoms, 128 k-points, further k-points of its own for the field's response): 13 s on 16 vCPUs (AMD EPYC).", "phono3py and FourPhonon, phonon Boltzmann transport with three-phonon scattering and randomly sampled four-phonon processes, after a fit of force constants to given forces (12 atoms, 729 three-phonon q-points): 1.7 min on 16 vCPUs (AMD EPYC).", "Together these used 3.5 vCPU-hours."]}}